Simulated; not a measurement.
{"formula": "CdMo6S8", "space_group": "R-3", "property": "electric field gradients and quadrupole couplings", "method": {"name": "r²SCAN", "program": "dft", "known_error": "In our tests on 74 crystals, 83 quadrupole couplings of various elements lay typically 10% from the measured ones, and within 25% four times in five, though small ones can be far off."}, "notes": ["The gradients are for atoms at rest. Vzz is the tensor's principal value of largest size. A coupling is the size of eQVzz/h, for the isotope's tabulated quadrupole moment Q (Stone, IAEA, INDC(NDS)-0833, 2021). A site's number counts its element's sites in the structure's order."], "caution": "Some of these results are doubtful; see the notes after them.", "structure": {"cell": {"a": 9.42, "c": 10.834}, "sites": [["Cd", "3a", 0, 0, 0], ["Mo", "18f", 0.0145, 0.1718, 0.3962], ["S", "6c", 0, 0, 0.2259], ["S", "18f", 0.0169, 0.3833, 0.2535]], "relaxed_in": "r²SCAN", "starting_structure": "a calculated one from the Materials Project"}, "values": {"sites": {"Cd": {"Vzz_1e21_V_per_m2": -22.5, "asymmetry": 0.0}, "Mo": {"Vzz_1e21_V_per_m2": 2.21, "asymmetry": 0.33, "isotope": "95Mo", "quadrupole_coupling_size_MHz": 1.17, "highest_NQR_line_MHz": 0.345}, "S1": {"Vzz_1e21_V_per_m2": 6.8, "asymmetry": 0.0, "Vzz_axis": "along c (towards a neighbouring Cd)", "isotope": "33S", "quadrupole_coupling_size_MHz": 11.4, "highest_NQR_line_MHz": 5.71}, "S2": {"Vzz_1e21_V_per_m2": -3.83, "asymmetry": 0.44, "Vzz_axis": "at 53° to its shortest bond (to Mo)", "isotope": "33S", "quadrupole_coupling_size_MHz": 6.43, "highest_NQR_line_MHz": 3.32}}}, "ground_state": {"method": "r²SCAN", "program": "dft", "energy_above_hull_meV_per_atom": 4, "magnetic_order": "none"}, "notes_on_the_results": {"notes": ["By Löwdin's projections, S1's p orbital along the axis of Vzz holds 1.49 electrons, and the two across it 1.58 each on average; S2's p orbital along the axis of Vzz holds 1.56 electrons, and the two across it 1.49 each on average. These counts move charge from anions to cations, so they compare only between sites with like neighbours, and to about 0.03 electron. In our tests an imbalance of under 0.2 electron followed the gradient poorly.", "At Cd and Mo, a coarser mesh of k-points may change the gradient by up to a quarter, or by 0.04 × 10²¹ V/m² where it is small.", "The remaining notes are on the crystal's structure and ground state.", "The ground state's Fermi level lies about 0.4 eV below a gap of about 0.7 eV, with 2 holes between them for every 15 atoms."]}, "run_times": {"this_property": ["r²SCAN single point with electric field gradients, 2 runs (15 atoms): 10 s (324 k-points) and 14 s (686 k-points) on 16 vCPUs (AMD EPYC).", "r²SCAN single point (15 atoms, 324 k-points): 14 s on 16 vCPUs (AMD EPYC).", "Together these used 10 vCPU-minutes."]}}